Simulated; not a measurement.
{"formula": "CsCuS4", "space_group": "P2_12_12_1", "property": "point defect", "of": {"defect": "Cl on S's site", "site": ["S", "4a", 0.1818, 0.9007, 0.0963]}, "method": {"name": "DD-RSH-CAM supercell at one k-point, with the atoms held where r²SCAN+rVV10 left them after a search in PBEsol, and corrected for its size", "program": "VASP 6.6.1, with our DFT code for the band gap and the permittivities, and pydefect 0.10.1 for the correction", "known_error": "Seventeen donors' levels were 0.19 eV from measured ones on average, but the six deeper than 0.1 eV were 0.4 off and the worst 1.7."}, "notes": ["Charges from +1 to −1 were calculated, in a supercell of 48 atoms whose images lie 10.2 Å apart. There, at one mean-value k-point, away from Γ, VASP relaxed 14 defect structures with PBEsol, and then, with r²SCAN+rVV10, the best at each charge that the defect held. A relaxation stops, often at its first step in the second functional, once it is predicted to gain under 4 meV more in the first or 8 meV in the second, and that gain is counted. One that runs out of steps may have up to 50 meV left. The size correction (after Kumagai and Oba) uses a static permittivity of 5.4 to 8.6 by axis. Of three sites it is on the one that is lowest at a charge of +1, by 0.37 and 1.29 eV in PBEsol. Its other charges were started only there, and on another site its levels may differ. Of the four sites that S has, only three were calculated.", "Only the nearest neighbours are listed, so longer bonds may be left out.", "The remaining notes are on the crystal's structure and ground state.", "r²SCAN+rVV10 puts Cu's and Ag's filled d levels too high, so such a compound's gap is typically 0.6 to 1.1 eV too narrow, and can close."], "caution": "Some of these results are doubtful; see the notes after them.", "values": {"host_band_gap_eV": 3.66, "stable_charges": [1, 0, -1], "transition_levels": [{"charges": "+1/0", "above_valence_band_eV": 0.7, "below_conduction_band_eV": 2.96}, {"charges": "0/-1", "above_valence_band_eV": 2.05, "below_conduction_band_eV": 1.6}]}, "structure": {"cell": {"a": 5.208, "b": 8.713, "c": 13.472}, "sites": [["Cs", "4a", 0.1633, 0.0713, 0.3353], ["Cu", "4a", 0.0338, 0.1423, 0.0623], ["S", "4a", 0.0682, 0.568, 0.9239], ["S", "4a", 0.1212, 0.706, 0.5926], ["S", "4a", 0.1506, 0.3597, 0.8486], ["S", "4a", 0.1818, 0.9007, 0.0963]], "relaxed_in": "r²SCAN+rVV10", "starting_structure": "a measured one from the Crystallography Open Database"}, "ground_state": {"method": "r²SCAN+rVV10", "program": "our DFT code", "energy_above_hull_meV_per_atom": 5, "magnetic_order": "none"}, "notes_on_the_results": {"notes": ["VASP then ran DD-RSH-CAM on three of the defect's structures and on the perfect cell, with the atoms held. Those are the states that were stable in r²SCAN or might become so, and the hybrid hasn't tested any other charge. The valence-band top is the perfect cell's highest level, moved by r²SCAN's step from its k-point to the true top, and the gap of 3.7 eV is DD-RSH-CAM's by our DFT code. DD-RSH-CAM's share of exact exchange falls from 100% at short range to 20% at long range, which is the inverse of the crystal's electronic permittivity, and is half way between at 0.4 Å. In our tests DD-RSH-CAM gives Cu₂O its measured gap, but makes those of CuCl, CuBr and CuI 0.5 to 0.8 eV too wide.", "As the Fermi level rises through the gap, the defect's charge goes from +1 to 0, then −1. (+1/0) lies 0.70 eV above the valence-band top and 2.96 eV below the conduction-band bottom. (0/−1) lies 2.05 eV above the valence-band top and 1.60 eV below the conduction-band bottom.", "Counting from the valence-band top, the study from r²SCAN+rVV10's energies, in HSE06's gap of 2.8 eV, has (+1/0) at 0.74 eV; (0/−1) at 1.39 eV. That puts (+1/0) 2.11 eV and (0/−1) 1.45 eV below HSE06's conduction-band bottom.", "At a charge of +1, it has 1 Cu at 2.36 Å and 1 S at 2.85 Å, where S had 1 S at 2.05 Å and 1 Cu at 2.29 Å, and one S atom has moved 0.8 Å away from the defect's site. At a charge of 0, with one unpaired electron and 71% of the atoms' spin on one Cu, it has 1 Cu at 2.41 Å and 1 S at 2.94 Å, where S had 1 S at 2.05 Å and 1 Cu at 2.29 Å (of which 1 S is now 2.96 Å away), and one S atom has moved 0.9 Å away from the defect's site. At a charge of −1, it has 1 Cu at 2.35 Å, where S had 1 S at 2.05 Å and 1 Cu at 2.29 Å (of which 1 S is now 3.59 Å away), and lies 0.3 Å off the site, and one S atom has moved 2.5 Å off its site.", "At a charge of 0, DD-RSH-CAM leaves a force of 0.9 eV/Å, net of any in the perfect cell, on an atom, so that state might gain up to some tenths of an eV by relaxing."]}, "run_times": {"this_property": ["Our DFT code, r²SCAN DFPT permittivity and Born charges with their ground state (24 atoms, 30 k-points, further k-points of its own for the field's response): 71 s on 16 vCPUs (AMD EPYC).", "Our DFT code, RPA@r²SCAN dielectric matrix at one q-point with its ground state (24 atoms, 2 k-points, 2,550 empty bands, 100 eV screening cutoff): 5.3 min on 16 vCPUs (Intel Xeon).", "Our DFT code, DD-RSH-CAM single point (24 atoms, 20 k-points): 3.0 min on 32 vCPUs (Intel Xeon).", "Our DFT code, DD-RSH-CAM's screened stand-in single point with band energies (24 atoms, 20 k-points, bands at 3 k-points): 4.6 min on 32 vCPUs (Intel Xeon).", "Our DFT code, r²SCAN single point (24 atoms, 16 k-points): 16 s on 4 vCPUs (AMD EPYC).", "Our DFT code, r²SCAN single point (24 atoms, 60 k-points): 18 s on 16 vCPUs (AMD EPYC).", "Our DFT code, r²SCAN single point with band energies, 3 runs (24 atoms, 16 k-points): from 12 s (bands at 19 k-points) to 35 s (bands at 48 k-points) on 16 vCPUs (AMD EPYC), summing to 64 s.", "Our DFT code, HSE06 single point with band energies (24 atoms, 20 k-points, bands at 3 k-points): 5.0 min on 32 vCPUs (Intel Xeon).", "Our DFT code, r²SCAN single point with band energies (24 atoms, 54 k-points, bands at 4 k-points): 11 s on 16 vCPUs (AMD EPYC).", "Our DFT code, r²SCAN DFPT Γ-point phonons, permittivity and Born charges with their ground state (24 atoms, 30 k-points, further k-points of its own for the field's response): 2.4 min on 16 vCPUs (AMD EPYC).", "pydefect, finite-size charge corrections, 15 runs: 2 to 3 s each on 4 vCPUs, summing to 38 s.", "Its runs, timed or not, include those on the perfect crystal, and the semilocal search for the defect's structures."]}}